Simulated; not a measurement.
{"formula": "Rb2Na(CO3)2", "space_group": "R-3m", "property": "band gap", "method": {"name": "HSE06, without phonons or spin–orbit coupling", "program": "dft", "known_error": "In our tests HSE06 and r²SCAN disagreed on which magnets are half-metals, as on Co₂MnSi and Co₂FeSi, and we have no test of one spin's gap against measurement."}, "notes": ["HSE06 exaggerates a metal's splitting of the spins, and can make a half-metal of one that really has no such gap, or no moments.", "The calculation keeps the crystal's symmetry, so it could miss a gap that needs orbitals or charges to order, or atoms to pair.", "The remaining notes are on the crystal's structure and ground state.", "r²SCAN can give a metal moments that are too large, or that the real one lacks, and can choose the wrong order."], "caution": "The crystal's structure or ground state is in some doubt; see the notes after the results.", "structure": {"cell": {"a": 5.631, "c": 17.622}, "sites": [["Rb", "6c", 0, 0, 0.2155], ["Na", "3a", 0, 0, 0], ["C", "6c", 0, 0, 0.4104], ["O", "18h", 0.1313, 0.8687, 0.5896]], "relaxed_in": "r²SCAN", "starting_structure": "a calculated one from the Alexandria database"}, "values": {"band_gap_eV": 0.0, "gap_of_one_spin_eV": 7.23, "sizes_of_the_largest_moments_within_atomic_spheres_μB": {"O": 0.11}}, "ground_state": {"method": "r²SCAN", "program": "dft", "energy_above_hull_meV_per_atom": 15, "band_gap_eV": 0.0, "magnetic_order": "ferromagnetic", "kind_of_order_is_decided_in_this_method": false}, "notes_on_the_results": {"notes": ["It is a half-metal in HSE06: the majority spin has a gap of 7.23 eV, with the Fermi level about 1.3 eV above the gap's lower edge.", "In r²SCAN it is a half-metal too.", "The remaining notes are on the crystal's structure and ground state.", "The magnetic order is undecided, since a rougher run with opposed spins, which are slight within the atomic spheres, ended near or below parallel spins and wasn't followed up.", "The ground state's Fermi level lies about 0.1 eV above a gap of about 0.4 eV, with 1 electron between them for every 11 atoms, and about 0.3 eV below a gap of about 5.2 eV, with 1 hole between them for every 11 atoms. The crystal's carriers and moments are those of holes in its anions' p bands. A functional without exact exchange spreads such holes too far, and so can a hybrid on the same symmetric structure. A real crystal would probably trap them, on single anions or in bonds between two, and not be a magnetic metal."]}, "run_times": {"this_property": ["HSE06 single point with band energies (11 atoms, 108 k-points, bands at 5 k-points, spin-polarised): 45 s on 16 vCPUs (Intel Xeon)."]}}